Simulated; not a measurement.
{"material": "I4/mmm Hf₃Te₂(001) on P2₁/m HfTe₃(001)", "family": "joints between two conductors", "design": {"substrate": "HfTe3", "film": "Hf3Te2", "fit": 1}, "method": "One abrupt interface between two stoichiometric slabs in vacuum, at 0 K, with the film strained to the substrate. Indices are on the axes of each space group's standard setting. Each crystal was relaxed beforehand in r²SCAN+rVV10 in VASP. The learned potential PET-MAD ranked its faces and endings, and with D3 chose the arrangement, and but for magnetic metals and some other magnets set the film's thinning and inner displacements and each slab's far face, which DFT holds as they are. r²SCAN+rVV10 in our DFT code (PAW, 480 eV, dipole correction) relaxed up to 6 Å on each side of the interface, and the same atoms of each slab alone, for up to three pairs of endings. The values are those of the pair with the highest work of separation less the cost of its two cuts, which is the potential's less what the bare slabs gain in DFT.", "check_against_measurements": {"summary": "The works were compared with published values for 30 pairs. The 6 pairs of solid elements, whose values rest on estimated surface energies, were 0.27 J/m² off (root mean square), but the 24 of a metal on a carbide, nitride or boride, mostly measured as liquid drops and then raised by 28% (the median by which the solid metals' calculated surface energies exceed their liquids' measured surface tensions), were 1.3 J/m² too high on average, and their differences hardly beat predicting none (1.15 against 1.26 J/m²). The work functions of 41 faces, nearly all of elements, were 0.31 eV off, and 0.11 eV too low on average. Works between other compounds, and the distance, are unchecked. About a fifth of the library was added after this comparison: most of its magnets, ordered alloys and semimetals, every crystal of over 24 atoms, and those with Pr, Nd or a noble gas.", "properties": {"work of separation": {"bar": "missed, with an error in a change of 1.18 J/m², against a bar of 0.45 and 1.44 for predicting no change", "least_change_taken_as_resolved": "1.45 J/m²"}, "contact potential": {"bar": "missed, with an error in a change of 0.41 eV, against a bar of 0.30 and 0.82 for predicting no change", "least_change_taken_as_resolved": "0.45 eV"}}}, "warnings": ["Nothing tests how far the two crystals would react in time, or whether this interface could be grown. Other faces, endings or oxygen contents can give very different values."], "substrate": {"formula": "HfTe3", "space_group": "P2_1/m", "lattice_lengths_A": [5.902, 3.93, 10.174], "face": "(001)", "cells_in_the_ending": 1, "outer_planes_before_relaxing": "Te₂, Hf at 1.7 Å, Te at 2.8 Å", "on_the_relaxed_bare_face": "each element's outermost atom lies at a depth of 0.0 Å for Te and 1.7 Å for Hf", "bare_work_function_eV": 4.95}, "film": {"formula": "Hf3Te2", "space_group": "I4/mmm", "lattice_lengths_A": [3.68, 3.68, 18.276], "face": "(001)", "cells_in_the_ending": 1, "outer_planes_before_relaxing": "Te, Hf at 1.3 Å", "on_the_relaxed_bare_face": "each element's outermost atom lies at a depth of 0.0 Å for Te and 1.3 Å for Hf", "note": "The lattice lengths are the unstrained crystal's, and the bare levels the strained film's.", "bare_work_function_eV": 4.13}, "fit": "10 cells of Hf₃Te₂(001) on 6 of HfTe₃(001), with [130] along [010], in 139.2 Å² and 196 atoms; the film is strained by +1.4% and +1.3% in the plane and −0.6% along its normal", "values": {"work_of_separation_J_per_m2": 0.34, "shortest_distance_across_A": 3.76, "contact_potential_eV": -0.82}, "standard_errors": {}, "definitions": {"work_of_separation_J_per_m2": "The energy to part the interface into two relaxed slabs, with the film still strained.", "shortest_distance_across_A": "The shortest distance between an atom of the substrate and one of the film.", "contact_potential_eV": "The film's work function less the substrate's, on the bare faces that join."}, "search": ["the learned potential PET-MAD, with D3's dispersion, relaxed 32 placings, and has a work of separation of 0.32 J/m² for this one", "HfTe₃ ends, before relaxing and in one cell of its face, in Te₂, Hf at 1.7 Å, Te at 2.8 Å", "Hf₃Te₂ ends, before relaxing and in one cell of its face, in Te, Hf at 1.3 Å"], "other_endings": [], "bonding": "shortest distance across 3.76 Å (Te–Te, the film's atom first); contacts within 1.17 times their covalent radii and 0.7 Å of both atoms' shortest: none", "structure": {"cell_A": [[11.791, 0.0, 0.0], [0.0, 11.803, 0.0], [0.0, 0.0, 50.4]], "symbols": "Te Te Hf Te Te Hf Te Te Te Te Hf Te Te Hf Te Te Te Te Hf Te Te Hf Te Te Te Te Hf Te Te Hf Te Te Te Te Hf Te Te Hf Te Te Te Te Hf Te Te Hf Te Te Te Te Hf Te Te Hf Te Te Te Te Hf Te Te Hf Te Te Te Te Hf Te Te Hf Te Te Te Te Hf Te Te Hf Te Te Te Te Hf Te Te Hf Te Te Te Te Hf Te Te Hf Te Te Te Hf Hf Hf Te Te Hf Hf Hf Te Te Hf Hf Hf Te Te Hf Hf Hf Te Te Hf Hf Hf Te Te Hf Hf Hf Te Te Hf Hf Hf Te Te Hf Hf Hf Te Te Hf Hf Hf Te Te Hf Hf Hf Te Te Hf Hf Hf Te Te Hf Hf Hf Te Te Hf Hf Hf Te Te Hf Hf Hf Te Te Hf Hf Hf Te Te Hf Hf Hf Te Te Hf Hf Hf Te Te Hf Hf Hf Te Te Hf Hf Hf Te Te Hf Hf Hf Te", "substrate_atoms": 96, "positions_from_the_learned_potential_A": [[0.99, 0.89, 7.55], [0.98, 3.73, 7.58], [2.95, 2.3, 9.23], [2.95, 5.26, 10.38], [0.98, 2.3, 11.42], [0.98, 5.26, 12.56], [2.95, 3.84, 14.21], [2.95, 0.75, 14.26], [0.98, 2.32, 17.6], [0.98, 5.14, 17.66], [2.95, 3.72, 19.3], [2.93, 0.77, 20.46], [0.98, 3.71, 21.48], [0.97, 0.76, 22.66], [2.97, 5.23, 24.23], [2.92, 2.19, 24.32], [0.99, 6.8, 7.55], [0.98, 9.63, 7.58], [2.95, 8.21, 9.23], [2.95, 11.16, 10.38], [0.98, 8.2, 11.42], [0.98, 11.16, 12.56], [2.95, 9.74, 14.21], [2.95, 6.65, 14.26], [0.98, 8.23, 17.6], [0.98, 11.04, 17.66], [2.95, 9.62, 19.3], [2.96, 6.68, 20.45], [0.98, 9.62, 21.48], [1.0, 6.68, 22.63], [2.92, 11.13, 24.35], [2.99, 8.1, 24.29], [4.92, 0.89, 7.55], [4.91, 3.73, 7.58], [6.88, 2.3, 9.23], [6.88, 5.26, 10.38], [4.91, 2.3, 11.42], [4.91, 5.26, 12.56], [6.88, 3.84, 14.21], [6.88, 0.75, 14.26], [4.91, 2.32, 17.6], [4.91, 5.14, 17.66], [6.88, 3.72, 19.3], [6.86, 0.76, 20.46], [4.91, 3.71, 21.48], [4.88, 0.75, 22.66], [6.9, 5.22, 24.24], [6.84, 2.2, 24.26], [4.92, 6.8, 7.55], [4.91, 9.63, 7.58], [6.88, 8.21, 9.23], [6.88, 11.16, 10.38], [4.91, 8.2, 11.42], [4.91, 11.16, 12.56], [6.88, 9.74, 14.21], [6.88, 6.65, 14.26], [4.91, 8.23, 17.6], [4.91, 11.04, 17.66], [6.88, 9.62, 19.3], [6.9, 6.68, 20.45], [4.91, 9.62, 21.49], [4.94, 6.69, 22.63], [6.86, 11.14, 24.34], [6.92, 8.09, 24.34], [8.85, 0.89, 7.55], [8.84, 3.73, 7.58], [10.81, 2.3, 9.23], [10.81, 5.26, 10.38], [8.84, 2.3, 11.42], [8.84, 5.26, 12.56], [10.81, 3.84, 14.21], [10.81, 0.75, 14.26], [8.84, 2.32, 17.6], [8.84, 5.14, 17.66], [10.81, 3.72, 19.3], [10.8, 0.77, 20.46], [8.84, 3.71, 21.48], [8.82, 0.76, 22.65], [10.82, 5.24, 24.29], [10.78, 2.2, 24.3], [8.85, 6.8, 7.55], [8.84, 9.63, 7.58], [10.81, 8.21, 9.23], [10.81, 11.16, 10.38], [8.84, 8.2, 11.42], [8.84, 11.16, 12.56], [10.81, 9.74, 14.21], [10.81, 6.65, 14.26], [8.84, 8.23, 17.6], [8.84, 11.04, 17.66], [10.81, 9.62, 19.3], [10.82, 6.67, 20.45], [8.84, 9.62, 21.48], [8.87, 6.69, 22.64], [10.79, 11.13, 24.3], [10.85, 8.11, 24.31], [0.58, 5.84, 42.85], [1.75, 8.2, 41.55], [0.57, 5.84, 39.88], [1.75, 8.2, 38.2], [0.57, 5.84, 36.9], [1.75, 8.2, 33.81], [0.57, 5.84, 32.51], [1.75, 8.21, 30.83], [0.57, 5.85, 29.16], [11.19, 3.49, 27.87], [1.76, 2.3, 42.85], [2.93, 4.66, 41.55], [1.75, 2.3, 39.88], [2.93, 4.66, 38.2], [1.75, 2.3, 36.9], [2.93, 4.66, 33.81], [1.75, 2.3, 32.51], [2.93, 4.66, 30.84], [1.76, 2.3, 29.15], [0.58, 11.75, 27.83], [2.94, 10.56, 42.85], [4.11, 1.12, 41.55], [2.93, 10.56, 39.88], [4.11, 1.12, 38.2], [2.93, 10.56, 36.9], [4.11, 1.12, 33.81], [2.93, 10.56, 32.51], [4.12, 1.1, 30.83], [2.93, 10.56, 29.13], [1.74, 8.2, 27.84], [8.83, 4.66, 42.85], [10.01, 7.02, 41.55], [8.83, 4.66, 39.88], [10.01, 7.02, 38.2], [8.82, 4.66, 36.9], [10.0, 7.02, 33.81], [8.83, 4.66, 32.51], [10.0, 7.02, 30.83], [8.82, 4.66, 29.16], [7.67, 2.31, 27.86], [10.01, 1.12, 42.85], [11.19, 3.48, 41.55], [10.01, 1.12, 39.88], [11.18, 3.48, 38.2], [10.0, 1.12, 36.9], [11.18, 3.48, 33.81], [10.01, 1.12, 32.51], [11.19, 3.47, 30.84], [10.01, 1.11, 29.14], [8.84, 10.55, 27.82], [11.19, 9.38, 42.85], [0.58, 11.74, 41.55], [11.19, 9.38, 39.88], [0.57, 11.74, 38.2], [11.18, 9.38, 36.9], [0.57, 11.74, 33.81], [11.18, 9.38, 32.51], [0.58, 11.74, 30.82], [11.18, 9.39, 29.14], [9.99, 7.01, 27.86], [5.29, 3.48, 42.85], [6.47, 5.84, 41.55], [5.29, 3.48, 39.88], [6.47, 5.84, 38.2], [5.29, 3.48, 36.9], [6.47, 5.84, 33.81], [5.29, 3.48, 32.51], [6.46, 5.85, 30.84], [5.3, 3.48, 29.16], [4.13, 1.13, 27.84], [6.47, 11.74, 42.85], [7.65, 2.3, 41.55], [6.47, 11.74, 39.88], [7.65, 2.3, 38.2], [6.47, 11.74, 36.9], [7.65, 2.3, 33.81], [6.47, 11.74, 32.51], [7.65, 2.28, 30.83], [6.48, 11.74, 29.13], [5.28, 9.38, 27.82], [7.65, 8.2, 42.85], [8.83, 10.56, 41.55], [7.65, 8.2, 39.88], [8.83, 10.56, 38.2], [7.64, 8.2, 36.9], [8.82, 10.56, 33.81], [7.65, 8.2, 32.51], [8.83, 10.57, 30.82], [7.64, 8.21, 29.14], [6.46, 5.84, 27.87], [4.11, 7.02, 42.85], [5.29, 9.38, 41.55], [4.11, 7.02, 39.88], [5.29, 9.38, 38.2], [4.11, 7.02, 36.9], [5.29, 9.38, 33.81], [4.11, 7.02, 32.51], [5.28, 9.39, 30.82], [4.1, 7.03, 29.15], [2.93, 4.66, 27.87]], "relaxed_positions_A": [[0.99, 0.89, 7.55], [0.98, 3.73, 7.58], [2.95, 2.3, 9.23], [2.95, 5.26, 10.38], [0.98, 2.3, 11.42], [0.98, 5.26, 12.56], [2.95, 3.84, 14.21], [2.95, 0.75, 14.26], [0.98, 2.32, 17.6], [0.98, 5.14, 17.66], [2.95, 3.72, 19.3], [2.93, 0.77, 20.45], [0.98, 3.71, 21.47], [0.96, 0.76, 22.61], [2.97, 5.27, 24.24], [2.9, 2.16, 24.33], [0.99, 6.8, 7.55], [0.98, 9.63, 7.58], [2.95, 8.21, 9.23], [2.95, 11.16, 10.38], [0.98, 8.2, 11.42], [0.98, 11.16, 12.56], [2.95, 9.74, 14.21], [2.95, 6.65, 14.26], [0.98, 8.23, 17.6], [0.98, 11.04, 17.66], [2.95, 9.62, 19.3], [2.96, 6.67, 20.44], [0.98, 9.62, 21.47], [1.0, 6.68, 22.58], [2.93, 11.17, 24.36], [3.0, 8.06, 24.29], [4.92, 0.89, 7.55], [4.91, 3.73, 7.58], [6.88, 2.3, 9.23], [6.88, 5.26, 10.38], [4.91, 2.3, 11.42], [4.91, 5.26, 12.56], [6.88, 3.84, 14.21], [6.88, 0.75, 14.26], [4.91, 2.32, 17.6], [4.91, 5.14, 17.66], [6.88, 3.72, 19.3], [6.86, 0.76, 20.45], [4.91, 3.71, 21.47], [4.88, 0.75, 22.61], [6.9, 5.27, 24.25], [6.83, 2.16, 24.26], [4.92, 6.8, 7.55], [4.91, 9.63, 7.58], [6.88, 8.21, 9.23], [6.88, 11.16, 10.38], [4.91, 8.2, 11.42], [4.91, 11.16, 12.56], [6.88, 9.74, 14.21], [6.88, 6.65, 14.26], [4.91, 8.23, 17.6], [4.91, 11.04, 17.66], [6.88, 9.62, 19.3], [6.9, 6.68, 20.44], [4.91, 9.62, 21.48], [4.94, 6.69, 22.58], [6.86, 11.17, 24.35], [6.92, 8.06, 24.35], [8.85, 0.89, 7.55], [8.84, 3.73, 7.58], [10.81, 2.3, 9.23], [10.81, 5.26, 10.38], [8.84, 2.3, 11.42], [8.84, 5.26, 12.56], [10.81, 3.84, 14.21], [10.81, 0.75, 14.26], [8.84, 2.32, 17.6], [8.84, 5.14, 17.66], [10.81, 3.72, 19.3], [10.8, 0.77, 20.45], [8.84, 3.71, 21.47], [8.82, 0.75, 22.6], [10.83, 5.28, 24.3], [10.76, 2.16, 24.3], [8.85, 6.8, 7.55], [8.84, 9.63, 7.58], [10.81, 8.21, 9.23], [10.81, 11.16, 10.38], [8.84, 8.2, 11.42], [8.84, 11.16, 12.56], [10.81, 9.74, 14.21], [10.81, 6.65, 14.26], [8.84, 8.23, 17.6], [8.84, 11.04, 17.66], [10.81, 9.62, 19.3], [10.82, 6.67, 20.44], [8.84, 9.62, 21.48], [8.87, 6.68, 22.6], [10.79, 11.17, 24.31], [10.85, 8.07, 24.3], [0.58, 5.84, 42.97], [1.75, 8.2, 41.66], [0.58, 5.84, 39.99], [1.75, 8.2, 38.31], [0.57, 5.84, 37.01], [1.75, 8.2, 33.93], [0.57, 5.84, 32.63], [1.75, 8.21, 30.92], [0.57, 5.85, 29.24], [11.19, 3.49, 27.94], [1.76, 2.3, 42.97], [2.93, 4.66, 41.66], [1.75, 2.3, 39.99], [2.93, 4.66, 38.31], [1.75, 2.3, 37.01], [2.93, 4.66, 33.93], [1.75, 2.3, 32.63], [2.93, 4.66, 30.93], [1.76, 2.29, 29.23], [0.58, 11.75, 27.91], [2.94, 10.56, 42.97], [4.11, 1.12, 41.66], [2.93, 10.56, 39.99], [4.11, 1.12, 38.31], [2.93, 10.56, 37.01], [4.11, 1.12, 33.93], [2.93, 10.56, 32.63], [4.12, 1.11, 30.92], [2.93, 10.56, 29.22], [1.74, 8.2, 27.92], [8.83, 4.66, 42.97], [10.01, 7.02, 41.66], [8.83, 4.66, 39.99], [10.01, 7.02, 38.31], [8.82, 4.66, 37.01], [10.0, 7.02, 33.93], [8.83, 4.66, 32.63], [10.0, 7.03, 30.93], [8.83, 4.66, 29.24], [7.66, 2.3, 27.93], [10.01, 1.12, 42.97], [11.19, 3.48, 41.66], [10.01, 1.12, 39.99], [11.19, 3.48, 38.31], [10.0, 1.12, 37.01], [11.18, 3.48, 33.93], [10.01, 1.12, 32.63], [11.19, 3.48, 30.93], [10.01, 1.12, 29.23], [8.84, 10.56, 27.9], [11.19, 9.38, 42.97], [0.58, 11.74, 41.66], [11.19, 9.38, 39.99], [0.57, 11.74, 38.31], [11.18, 9.38, 37.01], [0.57, 11.74, 33.93], [11.19, 9.38, 32.63], [0.58, 11.74, 30.92], [11.18, 9.38, 29.23], [9.99, 7.01, 27.94], [5.29, 3.48, 42.97], [6.47, 5.84, 41.66], [5.29, 3.48, 39.99], [6.47, 5.84, 38.31], [5.29, 3.48, 37.01], [6.47, 5.84, 33.93], [5.29, 3.48, 32.63], [6.46, 5.85, 30.93], [5.29, 3.48, 29.24], [4.13, 1.12, 27.92], [6.47, 11.74, 42.97], [7.65, 2.3, 41.66], [6.47, 11.74, 39.99], [7.65, 2.3, 38.31], [6.47, 11.74, 37.01], [7.65, 2.3, 33.93], [6.47, 11.74, 32.63], [7.65, 2.29, 30.93], [6.48, 11.74, 29.22], [5.28, 9.38, 27.9], [7.65, 8.2, 42.97], [8.83, 10.56, 41.66], [7.65, 8.2, 39.99], [8.83, 10.56, 38.31], [7.65, 8.2, 37.01], [8.83, 10.56, 33.93], [7.65, 8.2, 32.63], [8.83, 10.56, 30.92], [7.64, 8.21, 29.22], [6.46, 5.84, 27.95], [4.11, 7.02, 42.97], [5.29, 9.38, 41.66], [4.11, 7.02, 39.99], [5.29, 9.38, 38.31], [4.11, 7.02, 37.01], [5.29, 9.38, 33.93], [4.11, 7.02, 32.63], [5.28, 9.39, 30.92], [4.1, 7.03, 29.23], [2.94, 4.66, 27.94]], "largest_force_eV_per_A": 0.011}, "run_times": ["structure search with the learned potential PET-MAD and D3 (196 atoms): 167 s on 16 vCPUs (AMD EPYC).", "r²SCAN+rVV10 relaxation of a slab in our DFT code, 3 runs (96 to 196 atoms): 69 to 1,538 s each on 16 vCPUs (AMD EPYC).", "r²SCAN+rVV10 single point of a slab in our DFT code (196 atoms): 1,397 s on 60 vCPUs (Intel Xeon).", "r²SCAN+rVV10 single point of a slab in our DFT code, 2 runs (96 to 100 atoms): 178 to 184 s each on 16 vCPUs (AMD EPYC, Intel Xeon)."]}